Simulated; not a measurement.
{"property": "core-level binding energies and their shifts (XPS)", "surface": "Si(100)-(2×1), with one H on each dimer atom", "species": "benzaldehyde (benzaldehyde), after a reaction on the surface. It has become C7H7O (with H from the slab, bonded to the surface's Si). Within the slab 1 Si–H bond opened.", "structure_from": "r²SCAN+rVV10 in our DFT code relaxed it, after a search with a learned potential. That search was for the whole adsorbate and met this product on the way, so other products may lie lower, and the barrier to it wasn't calculated. In that functional it lies at -1.74 eV from the clean slab and the free adsorbate.", "series": ["Core levels of the products of the adsorption of aldehydes and ketones on Si(100)-(2×1), with one H on each dimer atom, changing the groups on the carbonyl", "Core levels of the products of the adsorption of substituted benzenes on Si(100)-(2×1), with one H on each dimer atom, changing the substituent", "Core levels of the products of the adsorption of benzaldehyde on H-ended (100) faces, changing the semiconductor", "Core levels of the products of the adsorption of benzaldehyde on the metals, nitrides and oxides that meet in selective deposition, changing the surface", "Core levels of the products of the adsorption of benzaldehyde on Si(100), changing how the surface is ended"], "slab": "The slab was cut from the bulk crystal, with 7 atomic layers and an H-capped back. The lowest 2 layers and their H are held. Here its cell has 56 Si, 30 H, O and 7 C in all, on 1.18 nm², which makes 0.85 of the added species per nm². This is the flat monohydride, whereas a wafer that was last cleaned in HF is rougher and richer in H.", "definition": "A binding energy is the energy that takes one electron out of that atom's core shell, with the other electrons relaxed and the nuclei held, as in the main line of an X-ray photoelectron spectrum (XPS). It counts from the clean face's vacuum level, with the substrate's own lines held where they are on the clean face, as spectra are aligned in practice. A measured spectrum counts from the sample's Fermi level, and so lies several eV lower, so it's the distances between the lines here, the substrate's included, that compare with one. A shift is this line less the other, so that a positive one is a higher binding energy. Its initial-state part is the change in the depth of the shell's Kohn–Sham level without a hole, and its final-state part is the rest, which is negative where the hole is better screened. Satellites, multiplets and vibrations are left out.", "method": "Plane-wave PAW DFT in VASP 6.6.1, in r²SCAN, HSE06 and PBEsol, all on that one structure, with a cutoff of 450 eV, real-space projectors, Gaussian smearing of 0.05 eV, a shifted 2×2 mesh, and the Coulomb kernel cut off across the vacuum. The PAW files are Si_GW, H, O and C. Each energy is the difference of two self-consistent total energies, with and without the hole (ΔSCF). The hole is spherical and has no spin, and the rest of the core is frozen. The runs have no spin. The electron leaves the slab. Our own classical correction turns the thin slab, with a hole in every cell, into a thick solid with one hole. It treats the hole as a charge in a layered dielectric (after Komsa and Pasquarello, Phys. Rev. Lett. 110, 095505, 2013), whose permittivity is the slab's own answer to a field in r²SCAN. With a hole the bands' fillings are held, with few or no empty bands, so VASP's warnings of too few bands and of their order are expected. The energy is minimised until a step gains under 3 meV, or for at most 16 steps (twice, if those still gain over 30), in PBEsol from the ground state's orbitals, and then in each other functional from the last one's. That aims at the state which grows out of the ground state, though where the hole pulls an empty level down, electrons can drift into it. HSE06 took one point of that mesh, plus r²SCAN's change from there to the whole mesh. Charges are Bader's, from critic2, and count the hole's own. They're only a rough guide to a shift, since a hole makes its atom's basin swell, and the border between two atoms of one element moves easily. So a species' gain of Bader electrons overstates what the hole draws from the slab, most of all where its atom is bonded to the surface. A bond here is a distance within about 0.4 Å of the sum of two covalent radii.", "scale": "The calculation gives only differences, so each functional is made to match one measured line of each element, which no shift depends on: O 1s at 539.9 eV in H2O gas (as given by Ozaki et al., 2016); C 1s at 290.84 eV in CH4 gas (as given by Wang and Chong, 2025); Si 2p3/2 at 107.1 eV in SiH4 gas (our estimate from the 107.3 eV that Ozaki et al., 2016 give for Si 2p, which we take for the doublet's centre).", "known_errors": "Our lab check was on bare and ended faces of Si, Ge, diamond and SiC, small organic molecules on Si and Ge, and bare III–V faces. r²SCAN missed 31 measured shifts between two lines of one element in one sample by 0.12 eV on average, or 25% of their mean size (HSE06 by 0.12 eV and PBEsol by 0.14 eV), and by 0.6 at most, and had the right sign in 24 of the 25 of 0.2 eV or more. It missed 6 distances between lines of unlike elements by 0.17 eV on average, or 0.06% (HSE06 by 0.16 eV and PBEsol by 0.24 eV), and by 0.3 at most. In a change of those from one species or surface to another it missed by 0.23 eV, or 25% of the changes' mean size. That met our own marks. It had no case like this one, with such a species on this sort of substrate, so these values' errors may be larger. On the molecules by which we chose the PAW files, r²SCAN's shifts differed on average from those of all-electron PySCF, whose whole core relaxes, by 0.03 eV for O (2%; 8 molecules; 0.05 eV in the final-state part alone), 0.05 eV for C (1%; 10 molecules; 0.03 eV in the final-state part alone) and 0.18 eV for Si (7%; 6 molecules; 0.11 eV in the final-state part alone). In tests on a few insulators and semiconductors, a line moved by 0.03 eV on average and 0.16 at most with the holes twice as far apart, at the same coverage (21 holes, in PBEsol); by 0.03 eV on average and 0.10 at most with a thicker slab (9 holes, in PBEsol); by 0.01 eV on average and 0.08 at most with a finer k-mesh (15 holes, in PBEsol); by 0.03 eV on average and 0.13 at most with a cutoff of 600 eV and exact projectors (9 holes, in r²SCAN). No shift of a surface species from a free molecule was checked against measurements, and such a one also has the error of the face's vacuum level. The lines are for this coverage, and include the field of the species in the other cells. In three PBEsol tests outside metals, a quarter of the coverage moved a line by 0.14 to 0.37 eV, or 14 to 27% of the species' change to the vacuum level. A line also depends on its structure: bonds 0.02 Å shorter moved one molecule's Hf 4f by 0.22 eV.", "substrate": {"about": "Its own lines are of a hole on one atom near the clean slab's middle, which is only 4 Å under its outermost atoms, moved by their initial-state shifts to the mean of that element's atoms there.", "binding_energy_eV": {"Si 2p3/2": {"r²SCAN": 103.85, "HSE06": 103.91, "PBEsol": 103.99}}, "standard_deviation_of_those_atoms'_levels_in_r²SCAN_eV": {"Si": 0.17}, "electronic_permittivity_in_the_slab's_middle_in_r²SCAN": 11.3, "change_of_the_vacuum_level_from_the_clean_face's_in_r²SCAN_eV": -0.13}, "lines": [{"line": "O 1s", "atom": "O1", "which_is": "O in C7H7O, bonded to C, and to Si of the surface", "atoms_like_it_with_itself": 1, "bond_lengths_ang": {"C": [1.42], "surface Si": [1.65]}, "height_over_the_clean_face's_outermost_heavy_atom_ang": 1.6, "binding_energy_eV": {"r²SCAN": 536.29, "HSE06": 536.24, "PBEsol": 536.37}, "shifts": [{"from": "free benzaldehyde's O bonded to C", "eV": {"r²SCAN": -1.1, "HSE06": -1.16, "PBEsol": -1.13}, "initial-state_part_in_r²SCAN_eV": 0.51, "final-state_part_in_r²SCAN_eV": -1.61}], "in_r²SCAN": {"bader_charge_without_and_with_the_hole_e": [-1.39, -0.81], "species'_gain_of_bader_electrons_with_the_hole": 0.2, "correction_for_the_hole's_images_already_included_eV": 2.75}}, {"line": "C 1s", "atom": "C2", "which_is": "C in C7H7O, bonded to 2 H, O and C", "atoms_like_it_with_itself": 1, "bond_lengths_ang": {"H": [1.1, 1.1], "O": [1.42], "C": [1.5]}, "height_over_the_clean_face's_outermost_heavy_atom_ang": 2.1, "binding_energy_eV": {"r²SCAN": 290.99, "HSE06": 291.03, "PBEsol": 290.93}, "shifts": [{"from": "free benzaldehyde's C bonded to H, O and C", "eV": {"r²SCAN": -2.04, "HSE06": -2.22, "PBEsol": -2.05}, "initial-state_part_in_r²SCAN_eV": -0.47, "final-state_part_in_r²SCAN_eV": -1.57}], "in_r²SCAN": {"bader_charge_without_and_with_the_hole_e": [0.55, -0.56], "species'_gain_of_bader_electrons_with_the_hole": 0.16, "correction_for_the_hole's_images_already_included_eV": 2.92}}, {"line": "C 1s", "atom": "C3", "which_is": "C in C7H7O, bonded to H and 2 C", "atoms_like_it_with_itself": 5, "bond_lengths_ang": {"H": [1.08], "C": [1.39, 1.39]}, "height_over_the_clean_face's_outermost_heavy_atom_ang": 2.8, "binding_energy_eV": {"r²SCAN": 289.1, "HSE06": 289.13, "PBEsol": 289.14}, "shifts": [{"from": "free benzaldehyde's C bonded to H and 2 C (the mean of 5 such atoms, at 290.73 eV in r²SCAN, which lie from 290.63 to 290.79)", "eV": {"r²SCAN": -1.64, "HSE06": -1.65, "PBEsol": -1.67}, "initial-state_part_in_r²SCAN_eV": -0.32, "final-state_part_in_r²SCAN_eV": -1.32}], "in_r²SCAN": {"bader_charge_without_and_with_the_hole_e": [-0.07, -1.27], "species'_gain_of_bader_electrons_with_the_hole": 0.1, "range_of_the_like_atoms'_initial-state_shifts_from_this_one_eV": [-0.06, 0.02], "correction_for_the_hole's_images_already_included_eV": 3.13}}, {"line": "C 1s", "atom": "C4", "which_is": "C in C7H7O, bonded to 3 C", "atoms_like_it_with_itself": 1, "bond_lengths_ang": {"C": [1.39, 1.39, 1.5]}, "height_over_the_clean_face's_outermost_heavy_atom_ang": 2.8, "binding_energy_eV": {"r²SCAN": 289.34, "HSE06": 289.38, "PBEsol": 289.42}, "shifts": [{"from": "free benzaldehyde's C bonded to 3 C", "eV": {"r²SCAN": -1.44, "HSE06": -1.46, "PBEsol": -1.46}, "initial-state_part_in_r²SCAN_eV": -0.07, "final-state_part_in_r²SCAN_eV": -1.37}], "in_r²SCAN": {"bader_charge_without_and_with_the_hole_e": [-0.09, -1.21], "species'_gain_of_bader_electrons_with_the_hole": 0.1, "correction_for_the_hole's_images_already_included_eV": 3.15}}, {"line": "Si 2p3/2", "atom": "Si5", "which_is": "surface Si bonded to 3 Si, and to O of the species", "atoms_like_it_with_itself": 1, "bond_lengths_ang": {"Si": [2.36, 2.37, 2.4], "species O": [1.65]}, "height_over_the_clean_face's_outermost_heavy_atom_ang": 0.0, "binding_energy_eV": {"r²SCAN": 104.71, "HSE06": 104.78, "PBEsol": 104.76}, "shifts": [{"from": "the substrate's own line", "eV": {"r²SCAN": 0.86, "HSE06": 0.87, "PBEsol": 0.77}, "initial-state_part_in_r²SCAN_eV": 0.51, "final-state_part_in_r²SCAN_eV": 0.35}], "in_r²SCAN": {"bader_charge_without_and_with_the_hole_e": [0.9, -0.23], "correction_for_the_hole's_images_already_included_eV": 2.48}}], "agreement_of_the_functionals": {"shifts_whose_sign_they_agree_on": 5, "shifts_whose_sign_they_disagree_on": 0, "their_mean_span": "0.08 eV, or 5% of the shifts' mean size"}, "clean_face's_top_atoms'_binding_energies_in_r²SCAN_eV": ["Si bonded to H and 3 Si, 0.0 Å deep: 104.12", "Si bonded to 4 Si, 1.2 Å deep: 103.87"], "structure": {"about": "In Å, with z along the outward normal. The atoms with lines are numbered, and the rest of the species and the slab's nearest atoms follow.", "cell_ang": [[10.872, 0.0, 0.0], [0.0, 10.872, 0.0], [0.0, 0.0, 24.0]], "atoms": ["O1 0.00 0.00 0.00", "C2 -1.15 0.67 0.50", "C3 -3.44 -0.09 1.21", "C4 -2.06 -0.29 1.22", "Si5 0.22 -0.37 -1.59", "H -1.71 1.16 -0.32", "C -1.54 -1.37 1.93", "C -2.38 -2.23 2.61", "C -3.76 -2.03 2.59", "C -4.28 -0.96 1.89", "H -0.80 1.46 1.17", "H -0.46 -1.53 1.93", "H -1.96 -3.07 3.15", "H -4.41 -2.72 3.11", "H -5.36 -0.80 1.85", "H -3.85 0.74 0.64", "H 4.89 0.29 -0.22", "Si 1.08 1.44 -2.85", "Si -1.62 -1.27 -2.79", "Si 1.91 -2.08 -1.63", "H 7.65 3.06 -0.21", "H -2.98 -2.74 -0.21", "Si 7.29 3.41 -1.62", "H 2.28 -2.44 -0.23", "Si 4.56 0.67 -1.62", "Si -0.34 -2.55 -4.30", "Si 2.37 0.15 -4.33"]}, "run_times": ["the ground state of a slab in VASP, in PBEsol and then r²SCAN, with its answer to a field (94 atoms): 543 s on 16 vCPUs (AMD EPYC).", "the ground state of a slab in VASP, in PBEsol and then r²SCAN and then HSE06 (94 atoms): 4,542 s on 16 vCPUs (Intel Xeon).", "a core hole of a slab in VASP, in PBEsol and then r²SCAN, 5 runs (94 atoms): 201 to 392 s each on 16 vCPUs (AMD EPYC, Intel Xeon).", "a core hole of a slab in VASP, in PBEsol and then r²SCAN and then HSE06, 5 runs (94 atoms): 312 to 376 s each on 16 vCPUs (AMD EPYC, Intel Xeon)."]}